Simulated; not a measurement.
{"formula": "ZnVO3", "space_group": "P-1", "property": "Bader charges", "method": {"name": "r²SCAN+U (U = 1 eV on V), with Bader's analysis of the density", "program": "our DFT code", "known_error": "In our tests on over 100 crystals, our DFT code's and VASP's mean charges of an element differed by 0.01 e in the median, and by about 0.3 e at most, in perchlorates, where our DFT code's match a calculation with all the electrons."}, "notes": ["Sites are numbered by element in the order of the structure's list, and are given only where an element's atoms differ by 0.05 e or more.", "A Bader charge is not an oxidation state: in a salt it's usually smaller, and in an alloy it also counts how the atoms share the space.", "Our own script averages the atoms' charges, and gives any maximum of the density on a bond between two like atoms of a non-metal or metalloid to those atoms.", "The remaining notes are on the crystal's structure and ground state.", "r²SCAN+U can choose the wrong magnetic order, or give one to a crystal that really has none.", "A U can give moments to a compound with one d electron that really has none, as it does the metal SrVO₃, and VO₂, whose ions really pair.", "With a U, an order of the d orbitals can distort a crystal far more than it really does."], "caution": "The crystal's structure or ground state is in some doubt; see the notes after the results.", "values": {"mean_charges_e": {"Zn": 1.38, "V": 2.2, "O": -1.19}, "charges_of_unlike_sites_e": {"O1": -1.14, "O2": -1.25, "O3": -1.18}, "mean_basin_volumes_Å3": {"Zn": 9.5, "V": 6.9, "O": 11.8}}, "structure": {"cell": {"a": 4.925, "b": 5.081, "c": 5.422, "alpha": 96.04, "beta": 113.23, "gamma": 117.38}, "sites": [["Zn", "2i", 0.2326, 0.1368, 0.3906], ["V", "2i", 0.3058, 0.6642, 0.9563], ["O", "2i", 0.1335, 0.4384, 0.2168], ["O", "2i", 0.242, 0.2747, 0.754], ["O", "2i", 0.4864, 0.0783, 0.2212]], "relaxed_in": "r²SCAN+U (U = 1 eV on V)", "starting_structure": "a calculated one from the Open Quantum Materials Database"}, "ground_state": {"method": "r²SCAN+U", "program": "our DFT code", "energy_above_hull_meV_per_atom": 16, "magnetic_order": "ferromagnetic", "kind_of_order_is_decided_in_this_method": false}, "notes_on_the_results": {"notes": ["The remaining notes are on the crystal's structure and ground state.", "The crystal's relaxation began in space group R-3 with 10 atoms in the primitive cell, and didn't keep that symmetry.", "Another structure of this formula, one built by analogy with a form of MgVO₃, in space group Cmcm, lies 11 meV per atom below the crystal.", "The magnetic order is undecided, since the lowest states are too close to rank with confidence."]}, "run_times": {"this_property": ["Our DFT code, r²SCAN+U single point with Bader charges (10 atoms, 384 k-points, spin-polarised): 38 s on 16 vCPUs (AMD EPYC)."]}}